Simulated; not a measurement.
{"formula": "PdPt2Ag", "space_group": "R-3m", "property": "Bader charges", "method": {"name": "r²SCAN, with Bader's analysis of the density", "program": "our DFT code", "known_error": "In our tests on over 100 crystals, our DFT code's and VASP's mean charges of an element differed by 0.01 e in the median, and by about 0.3 e at most, in perchlorates, where our DFT code's match a calculation with all the electrons."}, "notes": ["A Bader charge is not an oxidation state: in a salt it's usually smaller, and in an alloy it also counts how the atoms share the space.", "Our own script averages the atoms' charges, and gives any maximum of the density on a bond between two like atoms of a non-metal or metalloid to those atoms.", "Electrons between the atoms, as in an electride, count as an atom's unless the density has a maximum there.", "The values leave out spin–orbit coupling.", "The remaining notes are on the crystal's structure and ground state.", "r²SCAN can give a metal moments that are too large, or that the real one lacks, and can choose the wrong order."], "caution": "The crystal's structure or ground state is in some doubt; see the notes after the results.", "structure": {"cell": {"a": 2.767, "c": 28.184}, "sites": [["Pd", "3a", 0, 0, 0], ["Pt", "6c", 0, 0, 0.2515], ["Ag", "3b", 0, 0, 0.5]], "relaxed_in": "r²SCAN", "starting_structure": "a calculated one from the Alexandria database"}, "values": {"mean_charges_e": {"Pd": 0.12, "Pt": -0.17, "Ag": 0.22}, "mean_basin_volumes_Å3": {"Pd": 14.3, "Pt": 16.7, "Ag": 14.6}}, "ground_state": {"method": "r²SCAN", "program": "our DFT code", "energy_above_hull_meV_per_atom": 15, "magnetic_order": "ferromagnetic", "kind_of_order_is_decided_in_this_method": false}, "notes_on_the_results": {"notes": ["The remaining notes are on the crystal's structure and ground state.", "The magnetic order is undecided, since the lowest states are too close to rank with confidence."]}, "run_times": {"this_property": ["Our DFT code, r²SCAN single point with Bader charges (4 atoms, 3,456 k-points, spin-polarised): 24 s on 16 vCPUs (AMD EPYC)."]}}